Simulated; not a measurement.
{"formula": "MgMn2Si4O12", "space_group": "C2", "property": "relaxed structure and formation energy", "method": {"name": "r²SCAN+U (U = 1.7 eV on Mn)", "program": "dft", "known_error": "On oxides and halides with a U in our tests, it missed measured formation enthalpies by 0.03 eV per atom and volumes by 1% on average. Its competing phases and elements may have used any of our builds. Put on one zero, their energies agreed within 0.13 meV per atom in nine of ten, but about one magnetic run in fifty ended in another state."}, "notes": ["A learned potential took the relaxation's first steps, and DFT finished it. No distortion of lower symmetry was looked for, except any that an order of spins or orbitals brings, so the crystal may be unstable against one.", "The hull is built from a list of measured and predicted phases of these elements, in the same method. Most of those were relaxed by a learned potential and then loosely by DFT, which in a few left the potential's cell as it was.", "The energies of the metals with a U, and of O₂, F₂ and Cl₂, each have a shift that is fitted to measured formation enthalpies.", "A label such as Mn1 counts that element's sites, in the structure's order.", "The formation energy is relative to hcp Mg, Mn's fitted energy, diamond Si and O₂'s fitted energy.", "The relaxed crystal is itself among the listed phases, one from the Materials Project.", "In our tests on oxides, the gap in r²SCAN with a U missed measured ones by 0.5 eV on average, and was about as often too wide as too narrow.", "r²SCAN+U can choose the wrong magnetic order, or give one to a crystal that really has none."], "caution": "Some of these results are doubtful; see the notes after them.", "structure": {"cell": {"a": 9.511, "b": 8.487, "c": 5.39, "beta": 108.12}, "sites": [["Mg", "2a", 0, -0.0006, 0], ["Mn", "2a", 0, 0.3727, 0], ["Mn", "2b", 0, 0.1908, 0.5], ["Si", "4c", 0.1986, 0.6876, 0.9718], ["Si", "4c", 0.2007, 0.8644, 0.4788], ["O", "4c", 0.1197, 0.1887, 0.9275], ["O", "4c", 0.1215, 0.0347, 0.4082], ["O", "4c", 0.1213, 0.3521, 0.4207], ["O", "4c", 0.1379, 0.7788, 0.6935], ["O", "4c", 0.1392, 0.7923, 0.1771], ["O", "4c", 0.1436, 0.5108, 0.9632]], "relaxed_in": "r²SCAN+U (U = 1.7 eV on Mn)", "before_relaxation": {"source": "a calculated one from the Materials Project", "space_group": "C2", "cell": {"a": 9.648, "b": 8.61, "c": 5.446, "beta": 108.3}, "sites": [["Mg", "2a", 0, 0, 0], ["Mn", "2a", 0, 0.3745, 0], ["Mn", "2b", 0, 0.1893, 0.5], ["Si", "4c", 0.1994, 0.6882, 0.9727], ["Si", "4c", 0.2012, 0.8639, 0.4795], ["O", "4c", 0.1194, 0.1886, 0.9254], ["O", "4c", 0.1209, 0.0327, 0.4061], ["O", "4c", 0.1212, 0.3519, 0.4187], ["O", "4c", 0.139, 0.7791, 0.6945], ["O", "4c", 0.1399, 0.7924, 0.1774], ["O", "4c", 0.1443, 0.5124, 0.9629]]}}, "values": {"formation_energy_eV_per_atom": -2.786, "energy_above_hull_meV_per_atom": 59, "band_gap_eV": 1.38, "gap_is_direct": false, "least_direct_gap_eV": 1.66, "density_g_per_cm3": 3.52, "volume_Å3_per_atom": 10.88, "magnetic_order": "ferrimagnetic", "kind_of_order_is_decided_in_this_method": true, "net_moment_μB_per_formula_unit": 0.0, "dimensions_of_bonding": 3, "is_polar": true, "nearest_neighbours_Å": {"Si–O": 1.59, "Mn–O": 1.86, "Mg–O": 2.08}, "neighbours": {"Mg": "6 O (2 at 2.08, 2 at 2.16 and 2 at 2.23 Å)", "Mn1": "6 O (2 at 1.86, 2 at 2.04 and 2 at 2.21 Å) [MnO₆ octahedron, uneven bonds, angles 80 to 102°]", "Mn2": "6 O (4 at 1.92 and 2 at 2.23 Å) [MnO₆ octahedron, uneven bonds, angles 83 to 96°]", "Si1 and Si2": "4 O at 1.59 to 1.66 Å [SiO₄ tetrahedron, angles 96 to 120°]", "O1": "1 Si at 1.64 Å, 2 Mn at 2.04 and 2.23 Å and 1 Mg at 2.08 Å", "O2": "1 Si at 1.62 Å, 1 Mn at 1.92 Å (Si–O–Mn 146°) and 1 Mg at 2.16 Å", "O3": "1 Si at 1.61 Å and 2 Mn at 1.92 and 2.21 Å", "O4": "2 Si at 1.63 Å (140° apart)", "O5": "2 Si at 1.65 and 1.66 Å (140° apart) and 1 Mg at 2.23 Å", "O6": "1 Si at 1.59 Å and 1 Mn at 1.86 Å (Si–O–Mn 147°)"}, "shortest_distances_of_other_pairs_Å": {"Mg–Si": 2.92, "Si–Si": 3.06, "Mn–Mn": 3.11, "Mg–Mn": 3.15, "Mn–Si": 3.18}, "lowest_mixture_of_other_formulas": [{"formula": "SiO2", "space_group": "P3_221", "share_of_atoms": 0.474, "formation_energy_eV_per_atom": -3.12, "structure_is_from": "the Materials Project"}, {"formula": "MgMn6SiO12", "space_group": "I4_1/acd", "share_of_atoms": 0.351, "formation_energy_eV_per_atom": -2.318, "structure_is_by_analogy": true}, {"formula": "MgSiO3", "space_group": "P2_1/c", "share_of_atoms": 0.175, "formation_energy_eV_per_atom": -3.158, "structure_is_from": "the Materials Project"}], "energy_above_that_mixture_meV_per_atom": 59}, "notes_on_the_results": {"notes": ["Through its 6 O, Mg shares edges with 3 Mn and 2 Si, and corners with 4 Si. Through its 6 O, Mn1 shares edges with 1 Mg and 2 Mn, and corners with 6 Si. Through its 6 O, Mn2 shares edges with 2 Mg and 2 Mn, and corners with 6 Si. Through its 4 O, Si1 shares corners with 2 Mg, 3 Mn and 2 Si (Si–O–Si 140°). Through its 4 O, Si2 shares an edge with 1 Mg, and corners with 3 Mn and 2 Si (Si–O–Si 140°).", "Learned potentials relaxed some other structures of this formula and put them higher, and DFT didn't calculate them, so one may still be lower.", "In rougher runs, whose k-points may differ, another magnetic order lies only 2.3 meV per Mn above the one that is given, and has a gap in r²SCAN+U that is about 0.5 eV wider.", "Occupations of the d shells' natural orbitals, out of 1 for each spin, with U = 1.7 eV on Mn: Mn1, majority 1.00 × 2, 0.99 × 2, 0.41 and minority 0.23, 0.14, 0.08, 0.07, 0.06; Mn2, majority 1.00 × 2, 0.99 × 2, 0.42 and minority 0.24, 0.14, 0.09, 0.06 × 2.", "The electrons with a U may settle in several states, and this is the lowest that a search found in this cell.", "The band gap is indirect, from a point near k = (0.99, 0, −0.23) to the zone-boundary point k = (0, 0, 0.5). Both edges of the gap belong to the spin of the positive moments. The least direct gap within one spin lies at a point near k = (0.02, 0, 0.16). Here k is in the reciprocal axes of the conventional cell."]}, "run_times": {"relaxation_and_ground_state": ["The learned potential PET-OMat, first guess at the structure, which DFT may not use (19 atoms): 16 s on 4 vCPUs (AMD EPYC).", "r²SCAN+U single point, 9 runs (19 atoms, spin-polarised): from 13 s (48 k-points, light settings) to 30 s (48 k-points) on 4 vCPUs (AMD EPYC), summing to 2.9 min.", "r²SCAN+U single point, 11 runs (spin-polarised): from 12 s (38 atoms, 24 k-points, light settings) to 70 s (38 atoms, 98 k-points) on 16 vCPUs (AMD EPYC), summing to 3.9 min.", "r²SCAN+U search for the lowest filling of the orbitals, 2 runs (19 atoms, 12 k-points, spin-polarised, light settings): 14 to 26 s each on 4 vCPUs (AMD EPYC).", "r²SCAN+U relaxation (19 atoms, 48 k-points, spin-polarised, 7 steps): 17 s on 16 vCPUs (AMD EPYC).", "r²SCAN+U single point with band energies, 3 runs (19 atoms, 196 k-points, spin-polarised): from 24 s (bands at 42 k-points) to 50 s (bands at 107 k-points) on 16 vCPUs (AMD EPYC), summing to 99 s.", "Together these used 1.8 vCPU-hours."]}}